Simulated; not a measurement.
{"material": "Fm-3m TaN(100) on Ccce AuSn₄(010)", "family": "joints between two conductors", "design": {"substrate": "AuSn4", "film": "TaN Fm-3m", "fit": 1}, "method": "One abrupt interface between two stoichiometric slabs in vacuum, at 0 K, with the film strained to the substrate. Indices are on the axes of each space group's standard setting. Each crystal was relaxed beforehand in r²SCAN+rVV10 in VASP. The learned potential PET-MAD ranked its faces and endings, and with D3 chose the arrangement, and but for magnetic metals and some other magnets set the film's thinning and inner displacements and each slab's far face, which DFT holds as they are. r²SCAN+rVV10 in our DFT code (PAW, 480 eV, dipole correction) relaxed up to 6 Å on each side of the interface, and the same atoms of each slab alone, for up to three pairs of endings. The values are those of the pair with the highest work of separation less the cost of its two cuts, which is the potential's less what the bare slabs gain in DFT.", "check_against_measurements": {"summary": "The works were compared with published values for 30 pairs. The 6 pairs of solid elements, whose values rest on estimated surface energies, were 0.27 J/m² off (root mean square), but the 24 of a metal on a carbide, nitride or boride, mostly measured as liquid drops and then raised by 28% (the median by which the solid metals' calculated surface energies exceed their liquids' measured surface tensions), were 1.3 J/m² too high on average, and their differences hardly beat predicting none (1.15 against 1.26 J/m²). The work functions of 41 faces, nearly all of elements, were 0.31 eV off, and 0.11 eV too low on average. Works between other compounds, and the distance, are unchecked. About a fifth of the library was added after this comparison: most of its magnets, ordered alloys and semimetals, every crystal of over 24 atoms, and those with Pr, Nd or a noble gas.", "properties": {"work of separation": {"bar": "missed, with an error in a change of 1.18 J/m², against a bar of 0.45 and 1.44 for predicting no change", "least_change_taken_as_resolved": "1.45 J/m²"}, "contact potential": {"bar": "missed, with an error in a change of 0.41 eV, against a bar of 0.30 and 0.82 for predicting no change", "least_change_taken_as_resolved": "0.45 eV"}}}, "warnings": ["Nothing tests how far the two crystals would react in time, or whether this interface could be grown. Other faces, endings or oxygen contents can give very different values."], "caution": "Some of these results are doubtful; see the notes after them.", "substrate": {"formula": "AuSn4", "space_group": "Ccce", "lattice_lengths_A": [6.533, 11.803, 6.516], "face": "(010)", "cells_in_the_ending": 1, "outer_planes_before_relaxing": "Au, Sn₄ at 1.5 Å (the cut goes through a plane of Au₂, and leaves it partly filled, with Au)", "on_the_relaxed_bare_face": "each element's outermost atom lies at a depth of 0.0 Å for Au and 0.4 Å for Sn", "bare_work_function_eV": 4.35}, "film": {"formula": "TaN", "space_group": "Fm-3m", "lattice_lengths_A": [4.389, 4.389, 4.389], "face": "(100)", "cells_in_the_ending": 1, "outer_planes_before_relaxing": "TaN, TaN at 2.2 Å", "on_the_relaxed_bare_face": "each element's outermost atom lies at a depth of 0.0 Å for N and 0.4 Å for Ta", "note": "The lattice lengths are the unstrained crystal's, and the bare levels the strained film's.", "bare_work_function_eV": 3.13}, "fit": "9 cells of TaN(100) on 2 of AuSn₄(010), with [01-1] along [101], in 85.1 Å² and 148 atoms; the film is strained by −0.8% and −1.0% in the plane and +0.7% along its normal", "values": {"work_of_separation_J_per_m2": 1.08, "shortest_distance_across_A": 2.53, "contact_potential_eV": -1.21}, "standard_errors": {}, "definitions": {"work_of_separation_J_per_m2": "The energy to part the interface into two relaxed slabs, with the film still strained.", "shortest_distance_across_A": "The shortest distance between an atom of the substrate and one of the film.", "contact_potential_eV": "The film's work function less the substrate's, on the bare faces that join."}, "search": ["the learned potential PET-MAD, with D3's dispersion, relaxed 32 placings, and has a work of separation of 0.94 J/m² for this one", "AuSn₄ ends, before relaxing and in one cell of its face, in Au, Sn₄ at 1.5 Å (the cut goes through a plane of Au₂, and leaves it partly filled, with Au)", "TaN ends, before relaxing and in one cell of its face, in TaN, TaN at 2.2 Å"], "other_endings": [], "bonding": "shortest distance across 2.53 Å (N–Au, the film's atom first); contacts within 1.17 times their covalent radii and 0.7 Å of both atoms' shortest: Ta–Au 3.5 per nm² at 2.97–3.17 Å, Ta–Sn 10.6 per nm² at 3.02–3.56 Å", "structure": {"cell_A": [[6.516, 6.533, 0.0], [-6.516, 6.533, 0.0], [0.0, 0.0, 38.4]], "symbols": "Au Sn Sn Sn Sn Sn Sn Sn Sn Au Au Sn Sn Sn Sn Sn Sn Sn Sn Au Au Sn Sn Sn Sn Sn Sn Sn Sn Au Au Sn Sn Sn Sn Sn Sn Sn Sn Au Ta N Ta N Ta N Ta N Ta N Ta N Ta N Ta N Ta N Ta N Ta N Ta N Ta N Ta N Ta N Ta N Ta N Ta N Ta N Ta N Ta N Ta N Ta N Ta N Ta N Ta N Ta N Ta N Ta N Ta N Ta N Ta N Ta N Ta N Ta N Ta N Ta N Ta N Ta N Ta N Ta N Ta N Ta N Ta N Ta N Ta N Ta N Ta N Ta N Ta N Ta N Ta N Ta N Ta N", "substrate_atoms": 40, "positions_from_the_learned_potential_A": [[-0.0, 13.06, 7.46], [-1.82, 11.2, 7.91], [1.81, 1.85, 7.9], [-1.86, 8.36, 7.85], [1.85, 4.7, 7.84], [5.44, 5.46, 10.71], [1.08, 1.08, 10.71], [-2.18, 8.73, 10.74], [2.18, 4.35, 10.74], [-0.0, 3.27, 12.26], [-3.26, 6.53, 12.26], [-1.09, 7.65, 13.92], [1.09, 5.48, 14.01], [4.26, 4.3, 13.68], [-4.36, 8.69, 13.89], [-0.45, 8.88, 16.59], [1.0, 3.64, 16.5], [4.47, 5.42, 16.34], [-3.65, 7.2, 16.47], [-2.96, 9.64, 17.27], [-0.0, 6.52, 7.46], [-1.82, 4.67, 7.91], [1.81, 8.38, 7.9], [4.66, 8.36, 7.85], [-4.66, 4.7, 7.84], [-1.07, 5.46, 10.71], [1.08, 7.62, 10.71], [-2.18, 2.19, 10.74], [-4.34, 4.35, 10.74], [-0.0, 9.8, 12.26], [3.26, 6.53, 12.26], [-1.05, 1.08, 13.78], [1.05, 12.0, 13.78], [-2.17, 4.35, 13.81], [2.19, 8.7, 13.91], [-1.12, 1.63, 16.71], [1.01, 11.46, 16.69], [-1.56, 5.21, 16.65], [1.93, 7.1, 16.67], [3.12, 9.64, 16.64], [-1.19, 7.56, 30.57], [-3.36, 7.56, 30.94], [-3.33, 7.58, 28.64], [-1.16, 7.58, 28.38], [-1.2, 7.56, 26.15], [-3.38, 7.55, 26.38], [-3.32, 7.46, 24.17], [-1.16, 7.68, 23.88], [-1.18, 7.66, 21.66], [-3.34, 7.44, 21.9], [-3.36, 7.58, 19.63], [-1.16, 7.53, 19.47], [0.98, 9.73, 30.57], [-1.19, 9.74, 30.94], [-1.16, 9.76, 28.64], [1.01, 9.76, 28.38], [0.97, 9.73, 26.15], [-1.21, 9.73, 26.38], [-1.17, 9.84, 24.16], [1.01, 9.73, 23.86], [1.01, 9.73, 21.65], [-1.16, 9.86, 21.91], [-1.12, 9.71, 19.66], [1.03, 9.74, 19.45], [-3.36, 5.38, 30.57], [0.99, 11.91, 30.94], [1.01, 11.93, 28.64], [-3.33, 5.4, 28.38], [-3.37, 5.38, 26.15], [0.97, 11.91, 26.38], [1.01, 11.91, 24.16], [-3.34, 5.27, 23.86], [-3.33, 5.29, 21.64], [1.0, 11.91, 21.91], [1.03, 11.92, 19.62], [-3.33, 5.42, 19.44], [0.98, 5.38, 30.57], [-1.19, 5.38, 30.94], [-1.16, 5.4, 28.64], [1.01, 5.4, 28.38], [0.97, 5.38, 26.15], [-1.21, 5.38, 26.38], [-1.17, 5.48, 24.16], [1.01, 5.38, 23.87], [1.01, 5.38, 21.66], [-1.16, 5.49, 21.9], [-1.17, 5.39, 19.63], [1.02, 5.4, 19.45], [3.16, 7.56, 30.57], [0.99, 7.56, 30.94], [1.01, 7.58, 28.64], [3.18, 7.58, 28.38], [3.14, 7.56, 26.15], [0.97, 7.55, 26.38], [1.0, 7.55, 24.16], [3.18, 7.46, 23.87], [3.18, 7.48, 21.66], [0.99, 7.56, 21.9], [1.04, 7.56, 19.6], [3.24, 7.61, 19.46], [-1.19, 3.2, 30.57], [3.16, 9.74, 30.94], [3.19, 9.76, 28.64], [-1.16, 3.23, 28.38], [-1.2, 3.2, 26.15], [3.14, 9.73, 26.38], [3.19, 9.65, 24.16], [-1.17, 3.32, 23.86], [-1.17, 3.29, 21.65], [3.17, 9.63, 21.88], [3.19, 9.76, 19.54], [-1.16, 3.23, 19.44], [3.16, 3.2, 30.57], [0.99, 3.2, 30.94], [1.01, 3.22, 28.64], [3.18, 3.23, 28.38], [3.14, 3.2, 26.15], [0.97, 3.2, 26.38], [0.99, 3.2, 24.16], [-3.35, 9.63, 23.91], [-3.32, 9.62, 21.73], [1.01, 3.19, 21.92], [0.98, 3.25, 19.66], [3.17, 3.27, 19.6], [5.33, 5.38, 30.57], [3.16, 5.38, 30.94], [3.19, 5.4, 28.64], [5.36, 5.4, 28.38], [5.32, 5.38, 26.15], [3.14, 5.38, 26.38], [3.2, 5.3, 24.16], [5.36, 5.51, 23.88], [5.35, 5.48, 21.67], [3.17, 5.26, 21.91], [3.2, 5.46, 19.69], [5.36, 5.38, 19.48], [0.98, 1.02, 30.57], [5.33, 7.56, 30.94], [5.36, 7.58, 28.64], [1.01, 1.05, 28.38], [0.97, 1.02, 26.15], [5.31, 7.55, 26.38], [5.35, 7.66, 24.16], [1.01, 1.02, 23.87], [1.01, 1.02, 21.65], [5.34, 7.67, 21.91], [5.41, 7.59, 19.62], [1.03, 1.06, 19.42]], "relaxed_positions_A": [[-0.0, 13.06, 7.46], [-1.82, 11.2, 7.91], [1.81, 1.85, 7.9], [-1.86, 8.36, 7.85], [1.85, 4.7, 7.84], [5.44, 5.46, 10.71], [1.08, 1.08, 10.71], [-2.18, 8.73, 10.74], [2.18, 4.35, 10.74], [0.0, 3.27, 12.26], [-3.26, 6.53, 12.26], [-1.09, 7.66, 13.89], [1.08, 5.44, 13.91], [4.28, 4.31, 13.73], [-4.37, 8.68, 13.87], [-0.3, 8.77, 16.63], [1.16, 4.01, 16.61], [4.73, 5.46, 16.43], [-3.71, 7.25, 16.47], [-2.79, 9.63, 17.23], [-0.0, 6.52, 7.46], [-1.82, 4.67, 7.91], [1.81, 8.38, 7.9], [4.66, 8.36, 7.85], [-4.66, 4.7, 7.84], [-1.07, 5.46, 10.71], [1.08, 7.62, 10.71], [-2.18, 2.19, 10.74], [-4.34, 4.35, 10.74], [0.0, 9.8, 12.26], [3.26, 6.53, 12.26], [-1.06, 1.11, 13.83], [1.04, 12.01, 13.79], [-2.18, 4.35, 13.82], [2.17, 8.63, 13.9], [-0.96, 1.85, 16.75], [1.1, 11.45, 16.77], [-1.56, 5.27, 16.67], [2.13, 7.06, 16.72], [3.19, 9.69, 16.75], [-1.45, 7.77, 30.71], [-3.62, 7.77, 31.07], [-3.59, 7.79, 28.77], [-1.42, 7.79, 28.52], [-1.46, 7.76, 26.29], [-3.64, 7.76, 26.52], [-3.28, 7.76, 24.32], [-1.11, 7.77, 23.99], [-1.15, 7.81, 21.73], [-3.32, 7.77, 22.03], [-3.38, 7.78, 19.74], [-1.17, 7.74, 19.51], [0.72, 9.94, 30.71], [-1.45, 9.95, 31.07], [-1.42, 9.97, 28.77], [0.75, 9.97, 28.52], [0.71, 9.94, 26.29], [-1.47, 9.94, 26.52], [-1.1, 9.95, 24.32], [1.06, 9.94, 23.99], [0.98, 10.02, 21.73], [-1.17, 9.98, 22.04], [-1.15, 9.87, 19.77], [1.04, 9.9, 19.54], [-3.62, 5.59, 30.71], [0.72, 12.12, 31.07], [0.75, 12.14, 28.77], [-3.59, 5.61, 28.52], [-3.63, 5.59, 26.29], [0.7, 12.12, 26.52], [1.06, 12.12, 24.32], [-3.29, 5.59, 23.99], [-3.32, 5.62, 21.71], [1.0, 12.15, 22.03], [1.02, 12.08, 19.72], [-3.35, 5.57, 19.5], [0.72, 5.59, 30.71], [-1.45, 5.59, 31.07], [-1.42, 5.61, 28.77], [0.75, 5.61, 28.52], [0.71, 5.59, 26.29], [-1.47, 5.59, 26.52], [-1.11, 5.6, 24.32], [1.05, 5.6, 23.99], [0.97, 5.55, 21.74], [-1.16, 5.6, 22.0], [-1.2, 5.63, 19.72], [1.04, 5.63, 19.53], [2.89, 7.77, 30.71], [0.72, 7.77, 31.07], [0.75, 7.79, 28.77], [2.92, 7.79, 28.52], [2.88, 7.76, 26.29], [0.7, 7.76, 26.52], [1.07, 7.77, 24.32], [3.23, 7.78, 23.98], [3.13, 7.76, 21.72], [1.0, 7.79, 21.99], [1.04, 7.74, 19.72], [3.26, 7.8, 19.5], [-1.45, 3.41, 30.71], [2.89, 9.95, 31.07], [2.92, 9.97, 28.77], [-1.42, 3.44, 28.52], [-1.46, 3.41, 26.29], [2.87, 9.94, 26.52], [3.24, 9.95, 24.31], [-1.12, 3.43, 23.98], [-1.17, 3.38, 21.72], [3.17, 9.95, 21.97], [3.23, 9.92, 19.7], [-1.13, 3.47, 19.5], [2.89, 3.41, 30.71], [0.72, 3.41, 31.07], [0.75, 3.43, 28.77], [2.92, 3.44, 28.52], [2.88, 3.41, 26.29], [0.7, 3.41, 26.52], [1.05, 3.42, 24.32], [-3.29, 9.95, 24.03], [-3.35, 9.92, 21.8], [1.0, 3.38, 22.03], [1.01, 3.53, 19.75], [3.17, 3.48, 19.67], [5.06, 5.59, 30.71], [2.89, 5.59, 31.07], [2.92, 5.61, 28.77], [5.09, 5.61, 28.52], [5.05, 5.59, 26.29], [2.87, 5.59, 26.52], [3.23, 5.61, 24.32], [5.4, 5.6, 24.01], [5.32, 5.62, 21.74], [3.15, 5.58, 22.02], [3.28, 5.68, 19.8], [5.4, 5.59, 19.53], [0.72, 1.23, 30.71], [5.07, 7.77, 31.07], [5.09, 7.79, 28.77], [0.75, 1.26, 28.52], [0.71, 1.23, 26.29], [5.04, 7.76, 26.52], [5.41, 7.78, 24.31], [1.06, 1.24, 24.0], [1.0, 1.21, 21.72], [5.33, 7.76, 22.03], [5.46, 7.82, 19.73], [1.04, 1.27, 19.5]], "largest_force_eV_per_A": 0.058}, "notes_on_the_results": {"warnings": ["The joined cell has rearranged, moving an atom of Au in AuSn₄ by 1.4 Å, and another search could end elsewhere."]}, "run_times": ["structure search with the learned potential PET-MAD and D3 (148 atoms): 237 s on 16 vCPUs (AMD EPYC).", "r²SCAN+rVV10 relaxation of a slab in our DFT code, 5 runs (40 to 148 atoms): 52 to 1,004 s each on 16 vCPUs (AMD EPYC, Intel Xeon).", "r²SCAN+rVV10 single point of a slab in our DFT code, 3 runs (40 to 148 atoms): 52 to 310 s each on 16 vCPUs (AMD EPYC, Intel Xeon)."]}